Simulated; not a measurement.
{"formula": "Mg3RhAg2In3", "space_group": "P-62m", "property": "Bader charges", "method": {"name": "r²SCAN, with Bader's analysis of the density", "program": "our DFT code", "known_error": "In our tests on over 100 crystals, our DFT code's and VASP's mean charges of an element differed by 0.01 e in the median, and by about 0.3 e at most, in perchlorates, where our DFT code's match a calculation with all the electrons."}, "notes": ["A Bader charge is not an oxidation state: in a salt it's usually smaller, and in an alloy it also counts how the atoms share the space.", "Our own script averages the atoms' charges, and gives any maximum of the density on a bond between two like atoms of a non-metal or metalloid to those atoms.", "Electrons between the atoms, as in an electride, count as an atom's unless the density has a maximum there."], "structure": {"cell": {"a": 7.845, "c": 3.276}, "sites": [["Mg", "3f", 0.3744, 0, 0], ["Rh", "1a", 0, 0, 0], ["Ag", "2d", "1/3", "2/3", 0.5], ["In", "3g", 0.7207, 0, 0.5]], "relaxed_in": "r²SCAN", "starting_structure": "a calculated one from the Alexandria database"}, "values": {"mean_charges_e": {"Mg": 1.55, "Rh": -1.33, "Ag": -1.31, "In": -0.23}, "mean_basin_volumes_Å3": {"Mg": 6.7, "Rh": 23.7, "Ag": 28.7, "In": 24.5}}, "ground_state": {"method": "r²SCAN", "program": "our DFT code", "energy_above_hull_meV_per_atom": 18, "magnetic_order": "none"}, "run_times": {"this_property": ["Our DFT code, r²SCAN single point with Bader charges (9 atoms, 735 k-points): 36 s on 4 vCPUs (AMD EPYC)."]}}